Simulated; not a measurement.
{"formula": "MnSn2S4", "space_group": "Imma", "property": "electric field gradients and quadrupole couplings", "method": {"name": "r²SCAN", "program": "dft", "known_error": "In our tests on 74 crystals, none a known magnet or with a U, 83 quadrupole couplings lay typically 10% from the measured ones, but small ones can be far off, and in four salts with nearly degenerate d orbitals Fe's Mössbauer splittings were mostly 1.6 to 3 times too large."}, "notes": ["The gradients are for atoms at rest. Vzz is the tensor's principal value of largest size. A coupling is the size of eQVzz/h, for the isotope's tabulated quadrupole moment Q (Stone, IAEA, INDC(NDS)-0833, 2021). A site's number counts its element's sites in the structure's order.", "Spin–orbit coupling is left out, which can move the gradients at and beside Sn. In our tests it moved some heavy elements' by next to nothing, and Bi's in Bi₂Se₃ by over half.", "The gradients are those of the magnetic state, whose order, uneven filling of the orbitals or slight distortion can give a site a gradient or an asymmetry that the structure's symmetry forbids. Where it makes a site's atoms differ, the largest is given. An NQR line leaves out the hyperfine field of that order, which would split it.", "The remaining notes are on the crystal's structure and ground state.", "Without a U, r²SCAN can turn an insulating sulfide or selenide with moments into a metal, as r²SCAN did GaV₄S₈ in our tests, though most such metals had no gap in HSE06 either.", "r²SCAN can give a metal moments that are too large, or that the real one lacks, and can choose the wrong order."], "structure": {"cell": {"a": 7.44, "b": 8.644, "c": 9.772}, "sites": [["Mn", "4c", 0.25, 0.25, 0.25], ["Sn", "4a", 0, 0, 0], ["Sn", "4e", 0, 0.25, 0.6846], ["S", "8h", 0, 0.0585, 0.2609], ["S", "8i", 0.2274, 0.25, -0.0144]], "relaxed_in": "r²SCAN", "starting_structure": "a calculated one from the Alexandria database"}, "values": {"sites": {"Mn": {"Vzz_1e21_V_per_m2": 1.95, "asymmetry": 0.48, "Vzz_axis": "towards a neighbouring S", "isotope": "55Mn", "quadrupole_coupling_size_MHz": 15.6, "highest_NQR_line_MHz": 4.49}, "Sn1": {"Vzz_1e21_V_per_m2": -12.9, "asymmetry": 0.52}, "Sn2": {"Vzz_1e21_V_per_m2": 2.92, "asymmetry": 0.05}, "S1": {"Vzz_1e21_V_per_m2": -7.19, "asymmetry": 0.73, "isotope": "33S", "quadrupole_coupling_size_MHz": 12.1, "highest_NQR_line_MHz": 6.56}, "S2": {"Vzz_1e21_V_per_m2": -6.65, "asymmetry": 0.01, "isotope": "33S", "quadrupole_coupling_size_MHz": 11.2, "highest_NQR_line_MHz": 5.58}}}, "ground_state": {"method": "r²SCAN", "program": "dft", "energy_above_hull_meV_per_atom": 112, "magnetic_order": "ferromagnetic"}, "notes_on_the_results": {"notes": ["By Löwdin's projections, Mn's d orbitals hold 5.35 electrons, and dxy + dx²−y² − (dxz + dyz)/2 − dz² is 0.00, with z along the axis of Vzz. These counts move charge from anions to cations, so they compare only between sites with like neighbours, and to about 0.03 electron. A positive imbalance makes Vzz more positive, but uneven p orbitals, which aren't counted, often outweigh it.", "At Sn1, Sn2, S1 and S2, a coarser mesh of k-points may change the gradient by up to a quarter, or by 0.04 × 10²¹ V/m² where it is small."]}, "run_times": {"this_property": ["r²SCAN single point with electric field gradients, 2 runs (14 atoms, spin-polarised): 45 s (320 k-points) and 49 s (640 k-points) on 16 vCPUs (AMD EPYC).", "r²SCAN single point (14 atoms, 384 k-points, spin-polarised): 71 s on 16 vCPUs (AMD EPYC).", "Together these used 44 vCPU-minutes."]}}